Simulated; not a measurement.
{"formula": "Y3BiRu4O14", "space_group": "R-3m", "property": "relaxed structure and formation energy", "method": {"name": "r²SCAN", "program": "dft", "known_error": "On oxides and halides in our tests, it missed measured formation enthalpies by 0.07 eV per atom and volumes by 1% on average. Its competing phases and elements may have used one too. Put on one zero, their energies agreed within 0.13 meV per atom in nine of ten, but about one magnetic run in fifty ended in another state."}, "notes": ["A learned potential took the relaxation's first steps, and DFT finished it. No distortion of lower symmetry was looked for, except any that an order of spins or orbitals brings, so the crystal may be unstable against one.", "The values with spin–orbit coupling rest on a further run, with no atom moved and the spins started along c. All the others leave it out. In our tests on four compounds of Pb, formation energies lay 0.12 eV per atom below measured enthalpies on average without the coupling, and 0.03 below with it.", "The hull is built from a list of measured and predicted phases of these elements, in the same method. Most of those were relaxed by a learned potential and then loosely by DFT, which in a few left the potential's cell as it was.", "In our tests the cohesive energies of 22 transition metals missed by 0.4 eV per atom on average, and a compound carries its elements' errors in proportion.", "Without spin–orbit coupling, which lowers free atoms of Tl, Pb, Bi and Po, the cohesive energy is too high.", "A label such as Ru1 counts that element's sites, in the structure's order.", "Our list of phases has no other structure of this formula, so none was compared.", "The relaxed crystal is itself among the listed phases, one from the Materials Project.", "Its gap is called direct or indirect in the zone of the magnetic cell, which is twice as large as the crystal's primitive cell and folds its bands.", "The magnetic orders were compared without spin–orbit coupling, which is strong on Ru, and can change which is lowest.", "r²SCAN can choose the wrong magnetic order, or give one to a crystal that really has none."], "caution": "Some of these results are doubtful; see the notes after them.", "values": {"formation_energy_eV_per_atom": -2.147, "energy_above_hull_meV_per_atom": 4, "cohesive_energy_eV_per_atom": 5.77, "band_gap_eV": 0.18, "gap_is_direct": false, "least_direct_gap_eV": 0.36, "density_g_per_cm3": 6.91, "volume_Å3_per_atom": 12.05, "magnetic_order": "antiferromagnetic", "kind_of_order_is_decided_in_this_method": true, "net_moment_μB_per_formula_unit": 0.0, "formation_energy_with_spin_orbit_eV_per_atom": -2.126, "band_gap_with_spin_orbit_eV": 0.17, "dimensions_of_bonding": 3, "is_polar": false, "nearest_neighbours_Å": {"Ru–O": 2.0, "Y–O": 2.19, "Bi–O": 2.27}, "neighbours": {"Y": "8 O (2 at 2.19, 2 at 2.45 and 4 at 2.46 Å, the nearest two 180° apart)", "Bi": "8 O (2 at 2.27 and 6 at 2.50 Å)", "Ru1 and Ru2": "6 O at 2.00 Å [RuO₆ octahedron, angles 81 to 99°]", "O1": "3 Y at 2.19 Å and 1 Bi at 2.27 Å", "O2": "2 Ru at 2.00 Å (130° apart), 1 Y at 2.45 Å and 1 Bi at 2.50 Å", "O3": "2 Ru at 2.00 Å (128° apart) and 2 Y at 2.46 Å"}, "shortest_distances_of_other_pairs_Å": {"Y–Bi": 3.6, "Y–Ru": 3.6, "Ru–Ru": 3.6, "Y–Y": 3.61, "Bi–Ru": 3.61}, "lowest_mixture_of_other_formulas": [{"formula": "Y2Ru2O7", "space_group": "Fd-3m", "share_of_atoms": 0.75, "formation_energy_eV_per_atom": -2.457, "structure_is_from": "the Materials Project"}, {"formula": "RuO2", "space_group": "P4_2/mnm", "share_of_atoms": 0.136, "formation_energy_eV_per_atom": -1.193, "structure_is_from": "the Materials Project"}, {"formula": "Bi2O3", "space_group": "P2_1/c", "share_of_atoms": 0.114, "formation_energy_eV_per_atom": -1.284, "structure_is_from": "the Materials Project"}], "energy_above_that_mixture_meV_per_atom": 4}, "structure": {"cell": {"a": 7.222, "c": 17.611}, "sites": [["Y", "9d", 0.5, 0, 0.5], ["Bi", "3a", 0, 0, 0], ["Ru", "3b", 0, 0, 0.5], ["Ru", "9e", 0.5, 0, 0], ["O", "6c", 0, 0, 0.129], ["O", "18h", 0.1377, 0.8623, 0.6956], ["O", "18h", 0.1402, 0.8598, 0.4453]], "relaxed_in": "r²SCAN", "before_relaxation": {"source": "a calculated one from the Materials Project", "space_group": "R-3m", "cell": {"a": 7.289, "c": 17.785}, "sites": [["Y", "9d", 0.5, 0, 0.5], ["Bi", "3a", 0, 0, 0], ["Ru", "3b", 0, 0, 0.5], ["Ru", "9e", 0.5, 0, 0], ["O", "6c", 0, 0, 0.1291], ["O", "18h", 0.1381, 0.8619, 0.6945], ["O", "18h", 0.1397, 0.8603, 0.4448]]}}, "notes_on_the_results": {"notes": ["One compound that might be among its lowest competing phases, Bi₁₅Ru₁₆O₅₅ (from the Materials Project, space group Cm, with 172 atoms in its primitive cell), went uncalculated, so the energy above the hull may be too low.", "The formation energy is relative to hcp Y (ferromagnetic in r²SCAN, unlike the real metal; the moments lower it by about 40 meV per atom), rhombohedral Bi, hcp Ru and O₂ molecules.", "In its magnetic order, a distortion shifts atoms by up to 0.06 Å, which is averaged out in the structure that is given. Before that averaging, Ru2 has 6 O (1 at 1.98, 3 at 1.99 and 2 at 2.01 Å); Ru1 has 6 O (2 at 1.99, 2 at 2.00 and 2 at 2.02 Å).", "Its band edges weren't searched for again with spin–orbit coupling, so its gap with that may be too wide. Spin–orbit coupling changes the gap little, and narrows the direct gaps little on average, so the bands are taken not to be inverted by it.", "Without a U, the gap in r²SCAN of a compound with moments on an open d shell can be several times too narrow."]}, "run_times": {"relaxation_and_ground_state": ["The learned potential PET-MAD, first guess at the structure, which DFT may not use (22 atoms): 11 s on 4 vCPUs (AMD EPYC).", "r²SCAN single point (22 atoms, 50 k-points, spin-polarised): 4 s on one H100 GPU.", "r²SCAN single point (22 atoms, 5×5×5 k-mesh, light settings): 11 s on 4 vCPUs (AMD EPYC).", "r²SCAN single point, 13 runs (spin-polarised): from 10 s (22 atoms, 5×5×5 k-mesh, light settings) to 2.6 min (44 atoms, 216 k-points) on 16 vCPUs (AMD EPYC), summing to 10 min.", "r²SCAN relaxation (22 atoms, 196 k-points, spin-polarised, 7 steps): 5 s on one H100 GPU.", "r²SCAN relaxation, 4 runs (spin-polarised): from 37 s (22 atoms, 175 k-points, 5 steps) to 5.9 min (44 atoms, 72 k-points, 8 steps) on 16 vCPUs (AMD EPYC), summing to 11 min.", "r²SCAN single point with band energies, 3 runs (44 atoms, spin-polarised): from 41 s (24 k-points, bands at 13 k-points) to 5.0 min (216 k-points, bands at 95 k-points) on 16 vCPUs (AMD EPYC), summing to 10 min.", "r²SCAN+SOC single point with band energies (44 atoms, 24 k-points, bands at 13 k-points): 9.3 min on 16 vCPUs (AMD EPYC).", "Together these used 11 vCPU-hours and 9 s of an H100."]}}